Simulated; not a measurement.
{"formula": "Ca12Bi4N3Se", "space_group": "Im-3m", "property": "orbital make-up of the electronic states", "method": {"name": "r²SCAN+rVV10, with Löwdin's projections of the states", "program": "our DFT code", "known_error": "In our tests on 61 crystals, our DFT code and VASP agreed within 0.05 eV on a centre and 1 point on a share nine times in ten, but another choice of orbitals often changes a share by 10 to 60% of itself, and typically moves a centre by 0.1 eV, or by 0.3 for an early metal's d and 0.7 for a metal's p."}, "notes": ["Our DFT code projects the states on free atoms' orbitals, made orthogonal by Löwdin's method, and our own script averages over energy, so counts and shares are approximate.", "A shell's centre is the mean energy of the middle 80% of its filled states, over all its element's atoms, and its marks are the means around their 10% and 90% points. Its count includes its share of the bonds, so a formally empty shell has one too.", "What a shell has below the lowest energy that is counted, as in the 2s bands of N, O and F, is left out, so its count can be short.", "Energies are from the Fermi level, and states are counted down to −12 eV, or −17 for Bi 6s. A shell may have gaps between its marks, so its centre is a mean and needn't be a level. Weight in a distant band can pull a mark far out, and the centre too.", "Densities of states are of both spins, and are converged to about 5%, except beside narrow peaks and in dips. Those at the Fermi level are averaged over about 0.1 eV, so beside a steep edge they take in its tail.", "The rest of the states lies in shells that aren't named, such as most elements' outer s, or in no orbital, as between the atoms. Most metals' empty p shells aren't projected on, so their neighbours' counts and shares take in part of that weight.", "The empty d shell of Ca is projected on for the shares, and not for the counts.", "The d shell of Ca is wide enough to take in part of the neighbours' states, so its weight at the Fermi level can be too high.", "These states are calculated without spin–orbit coupling, which would split Bi 6p and Se 4p."], "values": {"filled_shells": {"Bi 6s": {"electrons_per_atom": 1.8, "centre_eV": -11.7, "lower_mark_eV": -11.8, "upper_mark_eV": -11.4}, "Bi 6p": {"electrons_per_atom": 4.9, "centre_eV": -3.19, "lower_mark_eV": -4.4, "upper_mark_eV": -2.5}, "N 2p": {"electrons_per_atom": 4.9, "centre_eV": -3.4, "lower_mark_eV": -4.4, "upper_mark_eV": -2.8}, "Se 4p": {"electrons_per_atom": 5.4, "centre_eV": -5.16, "lower_mark_eV": -5.6, "upper_mark_eV": -3.3}}, "states_at_the_fermi_level_per_eV_per_atom": 0.16, "mean_states_per_eV_per_atom_in_ranges_from_the_fermi_level": {"−1.5 to 0 eV": 0.033, "−0.3 to 0 eV": 0.12, "0 to 0.3 eV": 0.23, "0 to 1.5 eV": 0.85}, "shares_at_the_fermi_level_percent": {"Ca 3d": 73, "Bi 6s": 3, "Bi 6p": 3, "N 2p": 1, "the rest": 20}, "states_at_the_fermi_level_per_eV_per_atom_of_its_element": {"Ca 3d": 0.19, "Bi 6s": 0.026, "Bi 6p": 0.025, "N 2p": 0.006, "Se 4p": 0.002}}, "structure": {"cell": {"a": 10.016}, "sites": [["Ca", "12d", 0.25, 0, 0.5], ["Ca", "12e", 0.2728, 0, 0], ["Bi", "8c", 0.25, 0.25, 0.25], ["N", "6b", 0, 0.5, 0.5], ["Se", "2a", 0, 0, 0]], "relaxed_in": "r²SCAN+rVV10", "starting_structure": "a calculated one from the Alexandria database"}, "ground_state": {"method": "r²SCAN+rVV10", "program": "our DFT code", "energy_above_hull_meV_per_atom": 63, "magnetic_order": "none"}, "notes_on_the_results": {"notes": ["Within 1.5 eV of the Fermi level the density of states, per eV and atom and averaged over about 0.1 eV, is highest (1.45) at +1.15 eV. Unaveraged, it is under 0.002, as in a gap or a very light band, from about −1.65 to −0.65 eV.", "The remaining notes are on the crystal's structure and ground state.", "The ground state's Fermi level lies about 0.6 eV above a gap of about 1.0 eV, with 1 electron between them for every 20 atoms."]}, "run_times": {"this_property": ["Our DFT code, r²SCAN+rVV10 single point with density of states, 2 runs (20 atoms, 5×5×5 k-mesh, 10×10×10 k-mesh for the density of states): 46 to 98 s each on 16 vCPUs (Intel Xeon).", "Of these, the runs added for the analysis of the shells (methods run: r²SCAN+rVV10) used 12 vCPU-minutes.", "Of these, the runs added for the analysis of the Fermi level (methods run: r²SCAN+rVV10) used 26 vCPU-minutes.", "A calculation may also rest on runs that weren't added for it."]}}